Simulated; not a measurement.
{"formula": "K4NpPu3O8", "space_group": "R-3m", "property": "band gap", "method": {"name": "HSE06, without phonons or spin–orbit coupling", "program": "dft", "known_error": "We have no test on such magnets, and in our tests on four magnetic dioxides of actinides HSE06 missed the measured gap by 0.3 eV on average."}, "notes": ["HSE06 with spin–orbit coupling isn't set up here for magnets.", "Spin–orbit coupling, which is left out, splits a partly filled f shell, and may change this gap markedly.", "The remaining notes are on the crystal's structure and ground state.", "A partly filled 5f shell has several states in r²SCAN, and a calculation can end in one that is up to 0.1 eV per atom above the lowest, with another gap and another ranking of the magnetic orders.", "The ground state's moments on neptunium and plutonium are the spins alone, without the orbital moments that spin–orbit coupling brings. The real moments on neptunium and plutonium, and their order, may be quite different, or they may vanish.", "r²SCAN puts the filled 5f levels of neptunium and plutonium too high and the empty ones too low, so the real gap may be much wider than r²SCAN's, as it was by 1.5 to 2 eV in our tests of three dioxides.", "r²SCAN can choose the wrong magnetic order, or give one to a crystal that really has none."], "caution": "Some of these results are doubtful; see the notes after them.", "structure": {"cell": {"a": 7.189, "c": 18.634}, "sites": [["K", "3a", 0, 0, 0], ["K", "9e", 0.5, 0, 0], ["Np", "3b", 0, 0, 0.5], ["Pu", "9d", 0.5, 0, 0.5], ["O", "6c", 0, 0, 0.2308], ["O", "18h", 0.1675, 0.8325, 0.5635]], "relaxed_in": "r²SCAN", "starting_structure": "a calculated one from the Alexandria database"}, "values": {"band_gap_eV": 1.95, "gap_type": null, "least_direct_gap_eV": null, "band_gap_with_spin_orbit_eV": null}, "ground_state": {"method": "r²SCAN", "program": "dft", "energy_above_hull_meV_per_atom": 25, "band_gap_eV": 0.85, "magnetic_order": "antiferromagnetic"}, "notes_on_the_results": {"notes": ["Whether the gap is direct is left open, since the calculated cell, of 32 atoms, is nearly 8 copies of a smaller one, whose bands it folds together.", "HSE06's state is the lower of two that were found with the d or f orbitals filled differently, by 4 meV per atom.", "The remaining notes are on the crystal's structure and ground state.", "Against the structure on which the magnetic orders were first compared, the lowest one's relaxation shifts atoms by up to 0.07 Å."]}, "run_times": {"this_property": ["HSE06 single point with band energies, 2 runs (32 atoms, 16 k-points, bands at 4 k-points, spin-polarised): 8.1 to 17 min each on 32 vCPUs (Intel Xeon).", "PBEsol+U single point, 2 runs (32 atoms, 4 k-points, spin-polarised): 49 to 55 s each on 4 vCPUs (Intel Xeon).", "PBEsol+U search for the lowest filling of the orbitals (32 atoms, 4 k-points, spin-polarised, light settings): 5.8 min on 4 vCPUs (Intel Xeon).", "Together these used 14 vCPU-hours."]}}